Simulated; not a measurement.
{"formula": "NiCrTe4", "space_group": "C2/m", "property": "relaxed structure and formation energy", "method": {"name": "r²SCAN+rVV10", "program": "dft", "known_error": "On layered crystals in our tests, it missed measured formation enthalpies by 0.08 eV per atom and volumes by 1.9% on average. Its competing phases and elements may have used any of our builds. Put on one zero, their energies agreed within 0.13 meV per atom in nine of ten, but about one magnetic run in fifty ended in another state."}, "notes": ["A learned potential took the relaxation's first steps, and DFT finished it. No distortion of lower symmetry was looked for, except any that an order of spins or orbitals brings, so the crystal may be unstable against one.", "The values with spin–orbit coupling rest on a further run, with no atom moved and the spins started along c. All the others leave it out.", "The hull is built from a list of measured and predicted phases of these elements, in the same method. Most of those were relaxed by a learned potential and then loosely by DFT, which in a few left the potential's cell as it was.", "In our tests the cohesive energies of 22 transition metals missed by 0.4 eV per atom on average, and a compound carries its elements' errors in proportion.", "The states at the Fermi level are averaged over about 0.1 eV.", "A label such as Te1 counts that element's sites, in the structure's order.", "Our list of phases has no other structure of this formula, so none was compared.", "r²SCAN+rVV10 can give a metal moments that are too large, or that the real one lacks, and can choose the wrong order."], "structure": {"cell": {"a": 13.223, "b": 3.857, "c": 6.712, "beta": 119.64}, "sites": [["Ni", "2a", 0, 0, 0], ["Cr", "2d", 0, 0.5, 0.5], ["Te", "4i", 0.1248, 0, 0.7967], ["Te", "4i", 0.381, 0, 0.7281]], "relaxed_in": "r²SCAN+rVV10", "before_relaxation": {"source": "a calculated one, made by putting other elements into a structure from the Materials Project or the Crystallography Open Database and relaxing it with the learned potential PET-OMat", "space_group": "C2/m", "cell": {"a": 13.243, "b": 3.865, "c": 6.68, "beta": 119.45}, "sites": [["Ni", "2a", 0, 0, 0], ["Cr", "2d", 0, 0.5, 0.5], ["Te", "4i", 0.1259, 0, 0.7954], ["Te", "4i", 0.3787, 0, 0.7245]]}}, "values": {"formation_energy_eV_per_atom": -0.276, "energy_above_hull_meV_per_atom": 37, "cohesive_energy_eV_per_atom": 3.39, "band_gap_eV": 0.0, "states_at_fermi_level_per_eV_per_atom": 0.37, "unenhanced_sommerfeld_coefficient_mJ_per_K2_per_mol_of_atoms": 0.87, "density_g_per_cm3": 6.93, "volume_Å3_per_atom": 24.79, "magnetic_order": "antiferromagnetic", "kind_of_order_is_decided_in_this_method": true, "net_moment_μB_per_formula_unit": 0.0, "formation_energy_with_spin_orbit_eV_per_atom": -0.281, "band_gap_with_spin_orbit_eV": 0.0, "states_at_fermi_level_with_spin_orbit_per_eV_per_atom": 0.36, "dimensions_of_bonding": 2, "is_polar": false, "nearest_neighbours_Å": {"Ni–Te": 2.59, "Cr–Te": 2.68}, "neighbours": {"Ni": "6 Te (4 at 2.59 and 2 at 2.61 Å) [NiTe₆ octahedron, angles 84 to 96°]", "Cr": "6 Te at 2.68 Å [CrTe₆ octahedron, angles 84 to 96°]", "Te1": "1 Ni at 2.61 Å and 2 Cr at 2.68 Å", "Te2": "2 Ni at 2.59 Å and 1 Cr at 2.68 Å"}, "shortest_distances_of_other_pairs_Å": {"Ni–Ni": 3.86, "Cr–Cr": 3.86, "Ni–Cr": 3.87}, "lowest_mixture_of_other_formulas": [{"formula": "NiTe2", "space_group": "P-3m1", "share_of_atoms": 0.5, "formation_energy_eV_per_atom": -0.245, "structure_is_from": "the Materials Project"}, {"formula": "Cr5Te8", "space_group": "C2/m", "share_of_atoms": 0.433, "formation_energy_eV_per_atom": -0.442, "structure_is_from": "the Materials Project"}, {"formula": "Te", "share_of_atoms": 0.067}], "energy_above_that_mixture_meV_per_atom": 37}, "notes_on_the_results": {"notes": ["Through its 6 Te, Ni shares edges with 2 Ni and 4 Cr. Through its 6 Te, Cr shares edges with 4 Ni and 2 Cr.", "The strongest bonds, judged by their lengths, form layers, and the shortest contact between those is Te–Te at 3.63 Å.", "The formation energy is relative to ferromagnetic fcc Ni, antiferromagnetic bcc Cr and trigonal Te."]}, "run_times": {"relaxation_and_ground_state": ["r²SCAN+rVV10 single point (6 atoms, 60 k-points, spin-polarised): 7 s on 4 vCPUs (AMD EPYC 9R45).", "r²SCAN+rVV10 relaxation (6 atoms, 288 k-points, spin-polarised, 9 steps): 47 s on 4 vCPUs (AMD EPYC 9R45).", "r²SCAN+rVV10 relaxation (6 atoms, 648 k-points, spin-polarised, 7 steps): 5 s on one H100 GPU.", "r²SCAN+rVV10 single point (6 atoms, 225 k-points, light settings): 11 s on 4 vCPUs (AMD EPYC).", "r²SCAN+rVV10 single point, 11 runs (spin-polarised, light settings): from 7 s (6 atoms, 270 k-points) to 20 s (12 atoms, 120 k-points) on 16 vCPUs (AMD EPYC), summing to 2.1 min.", "r²SCAN+rVV10 relaxation, 2 runs (12 atoms, spin-polarised): 57 s (150 k-points, 9 steps) and 73 s (400 k-points, 5 steps) on 16 vCPUs (AMD EPYC).", "r²SCAN+rVV10 single point with band energies (12 atoms, 400 k-points, bands at 232 k-points, spin-polarised): 64 s on 16 vCPUs (AMD EPYC).", "r²SCAN+rVV10 single point with density of states (12 atoms, 100 k-points, 800-point k-mesh for the density of states, spin-polarised): 41 s on 16 vCPUs (AMD EPYC).", "r²SCAN+rVV10+SOC single point with density of states (12 atoms, 100 k-points, 800-point k-mesh for the density of states): 2.3 min on 16 vCPUs (AMD EPYC).", "Together these used 2.3 vCPU-hours and 5 s of an H100."]}}